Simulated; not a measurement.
{"formula": "Na5CuO2S", "space_group": "P4/mmm", "property": "electric field gradients and quadrupole couplings", "method": {"name": "r²SCAN", "program": "dft", "known_error": "In our tests on 74 crystals, 83 quadrupole couplings of various elements lay typically 10% from the measured ones, and within 25% four times in five, though small ones can be far off."}, "notes": ["The gradients are for atoms at rest. Vzz is the tensor's principal value of largest size. A coupling is the size of eQVzz/h, for the isotope's tabulated quadrupole moment Q (Stone, IAEA, INDC(NDS)-0833, 2021). A site's number counts its element's sites in the structure's order.", "The remaining notes are on the crystal's structure and ground state.", "r²SCAN puts Cu's and Ag's filled d levels too high, so such a compound's gap is typically 0.6 to 1.1 eV too narrow, and can close."], "structure": {"cell": {"a": 4.519, "c": 8.097}, "sites": [["Na", "1a", 0, 0, 0], ["Na", "4i", 0, 0.5, 0.2397], ["Cu", "1b", 0, 0, 0.5], ["O", "2g", 0, 0, 0.2797], ["S", "1c", 0.5, 0.5, 0]], "relaxed_in": "r²SCAN", "starting_structure": "a measured one from the Crystallography Open Database"}, "values": {"sites": {"Na1": {"Vzz_1e21_V_per_m2": -2.65, "asymmetry": 0.0, "isotope": "23Na", "quadrupole_coupling_size_MHz": 6.67, "highest_NQR_line_MHz": 3.34}, "Na2": {"Vzz_1e21_V_per_m2": -2.92, "asymmetry": 0.0, "isotope": "23Na", "quadrupole_coupling_size_MHz": 7.34, "highest_NQR_line_MHz": 3.67}, "Cu": {"Vzz_1e21_V_per_m2": -9.46, "asymmetry": 0.0, "Vzz_axis": "along c (towards a neighbouring O)", "isotope": "63Cu", "quadrupole_coupling_size_MHz": 50.3, "highest_NQR_line_MHz": 25.2}, "O": {"Vzz_1e21_V_per_m2": 5.17, "asymmetry": 0.0, "isotope": "17O", "quadrupole_coupling_size_MHz": 3.2, "highest_NQR_line_MHz": 0.96}, "S": {"Vzz_1e21_V_per_m2": 0.33, "asymmetry": 0.0, "isotope": "33S", "quadrupole_coupling_size_MHz": 0.551, "highest_NQR_line_MHz": 0.276}}}, "ground_state": {"method": "r²SCAN", "program": "dft", "energy_above_hull_meV_per_atom": 0, "magnetic_order": "none"}, "notes_on_the_results": {"notes": ["By Löwdin's projections, Cu's d orbitals hold 9.58 electrons, and dxy + dx²−y² − (dxz + dyz)/2 − dz² is +0.40, with z along the axis of Vzz. These counts move charge from anions to cations, so they compare only between sites with like neighbours, and to about 0.03 electron. A positive imbalance makes Vzz more positive, but uneven p orbitals, which aren't counted, often outweigh it."]}, "run_times": {"this_property": ["r²SCAN single point with electric field gradients (9 atoms, 216 k-points): 7 s on 4 vCPUs (AMD EPYC).", "r²SCAN single point (9 atoms, 216 k-points): 7 s on 4 vCPUs (AMD EPYC).", "Together these used 56 vCPU-seconds."]}}